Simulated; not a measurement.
{"formula": "Sc2Hf2Sn2C", "space_group": "I4/mmm", "property": "relaxed structure and formation energy", "method": {"name": "r²SCAN", "program": "dft", "known_error": "On alloys and other crystals with few anions or none in our tests, it missed measured formation enthalpies by 0.05 eV per atom and volumes by 1.5% on average. Its competing phases and elements may have used any of our builds. Put on one zero, their energies agreed within 0.13 meV per atom in nine of ten, but about one magnetic run in fifty ended in another state."}, "notes": ["A learned potential took the relaxation's first steps, and DFT finished it. No distortion of lower symmetry was looked for, except any that an order of spins or orbitals brings, so the crystal may be unstable against one.", "The values with spin–orbit coupling rest on a further run, with no atom moved and the spins started along c. All the others leave it out.", "The hull is built from a list of measured and predicted phases of these elements, in the same method. Most of those were relaxed by a learned potential and then loosely by DFT, which in a few left the potential's cell as it was.", "In our tests the cohesive energies of 22 transition metals missed by 0.4 eV per atom on average, and a compound carries its elements' errors in proportion.", "The states at the Fermi level are averaged over about 0.1 eV.", "Our list of phases has no other structure of this formula, so none was compared.", "r²SCAN puts grey tin, the reference for Sn, about 0.1 eV per atom too far below white tin, the metal (against the real difference in Mehl et al., arXiv:2010.07168). So a metal's formation energy can be about 0.1 eV too high for each Sn atom, as our fit to measured intermetallics also finds, with a wide scatter. That changes its energy above the hull only where elemental Sn is a competing phase."], "caution": "Some of these results are doubtful; see the notes after them.", "structure": {"cell": {"a": 4.431, "c": 15.022}, "sites": [["Sc", "4e", 0, 0, 0.1552], ["Hf", "4c", 0, 0.5, 0], ["Sn", "4e", 0, 0, 0.3562], ["C", "2a", 0, 0, 0]], "relaxed_in": "r²SCAN", "before_relaxation": {"source": "a calculated one from the Alexandria database", "space_group": "I4/mmm", "cell": {"a": 4.449, "c": 15.083}, "sites": [["Sc", "4e", 0, 0, 0.1544], ["Hf", "4c", 0, 0.5, 0], ["Sn", "4e", 0, 0, 0.3558], ["C", "2a", 0, 0, 0]]}}, "values": {"formation_energy_eV_per_atom": -0.72, "energy_above_hull_meV_per_atom": 80, "cohesive_energy_eV_per_atom": 5.71, "band_gap_eV": 0.0, "states_at_fermi_level_per_eV_per_atom": 0.71, "unenhanced_sommerfeld_coefficient_mJ_per_K2_per_mol_of_atoms": 1.68, "density_g_per_cm3": 7.84, "volume_Å3_per_atom": 21.07, "magnetic_order": "ferromagnetic", "kind_of_order_is_decided_in_this_method": false, "net_moment_μB_per_formula_unit": 0.39, "formation_energy_with_spin_orbit_eV_per_atom": -0.722, "band_gap_with_spin_orbit_eV": 0.0, "states_at_fermi_level_with_spin_orbit_per_eV_per_atom": 0.71, "dimensions_of_bonding": 3, "is_polar": false, "nearest_neighbours_Å": {"Hf–C": 2.22, "Sc–C": 2.33, "Sc–Sn": 3.02}, "neighbours": {"Sc": "1 C at 2.33 Å, 5 Sn (1 at 3.02 and 4 at 3.14 Å) and 4 Hf at 3.22 Å", "Hf": "2 C at 2.22 Å (180° apart), 4 Sn at 3.09 Å, 4 Hf at 3.13 Å and 4 Sc at 3.22 Å", "Sn": "5 Sc (1 at 3.02 and 4 at 3.14 Å) and 4 Hf at 3.09 Å", "C": "4 Hf at 2.22 Å and 2 Sc at 2.33 Å [CHf₄Sc₂ octahedron]"}, "lowest_mixture_of_other_formulas": [{"formula": "Sc5Sn3", "space_group": "P6_3/mcm", "share_of_atoms": 0.457, "formation_energy_eV_per_atom": -0.753, "structure_is_from": "the Materials Project"}, {"formula": "Hf2SnC", "space_group": "P6_3/mmc", "share_of_atoms": 0.229, "formation_energy_eV_per_atom": -0.833, "structure_is_from": "the Materials Project"}, {"formula": "Hf3SnC2", "space_group": "P6_3/mmc", "share_of_atoms": 0.171, "formation_energy_eV_per_atom": -0.948, "structure_is_by_analogy": true}, {"formula": "Hf3SnC", "space_group": "Cmcm", "share_of_atoms": 0.143, "formation_energy_eV_per_atom": -0.719, "structure_is_from": "OQMD"}], "energy_above_that_mixture_meV_per_atom": 80}, "notes_on_the_results": {"notes": ["Its moments are too faint for the states to be ranked, so the kind of order isn't decided.", "The formation energy is relative to hcp Sc (ferromagnetic in r²SCAN, unlike the real metal; the moments lower that metal by about 40 meV per Sc atom), hcp Hf, grey Sn and graphite.", "DFT often gives a metal weak moments that the real one lacks, so this one's may not be real."]}, "run_times": {"relaxation_and_ground_state": ["The learned potential PET-MAD, first guess at the structure, which DFT may not use (7 atoms): 13 s on 4 vCPUs (Intel Xeon).", "r²SCAN single point, 10 runs: from 10 s (7 atoms, 243 k-points, light settings) to 48 s (7 atoms, 576 k-points, spin-polarised) on 4 vCPUs (Intel Xeon), summing to 4.5 min.", "r²SCAN single point, 2 runs (14 atoms, 128 k-points, spin-polarised, light settings): 8 to 28 s each on 16 vCPUs.", "r²SCAN relaxation, 2 runs (7 atoms, 243 k-points, spin-polarised, 6 steps): 16 to 23 s each on 16 vCPUs (Intel Xeon).", "r²SCAN single point with band energies (7 atoms, 576 k-points, bands at 172 k-points, spin-polarised): 25 s on 16 vCPUs (Intel Xeon).", "r²SCAN single point with density of states (7 atoms, 147 k-points, 1,176-point k-mesh for the density of states, spin-polarised): 8 s on 16 vCPUs (AMD EPYC).", "r²SCAN+SOC single point with density of states (7 atoms, 147 k-points, 1,176-point k-mesh for the density of states): 48 s on 16 vCPUs (Intel Xeon).", "Together these used 61 vCPU-minutes."]}}